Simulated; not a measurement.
{"formula": "La2AlSi", "space_group": "Amm2", "property": "relaxed structure and formation energy", "method": {"name": "r²SCAN", "program": "dft", "known_error": "On alloys and other crystals with few anions or none in our tests, it missed measured formation enthalpies by 0.05 eV per atom and volumes by 1.5% on average. Its competing phases and elements may have used any of our builds. Put on one zero, their energies agreed within 0.13 meV per atom in nine of ten, but about one magnetic run in fifty ended in another state."}, "notes": ["A learned potential took the relaxation's first steps, and DFT finished it. No distortion of lower symmetry was looked for, except any that an order of spins or orbitals brings, so the crystal may be unstable against one.", "The hull is built from a list of measured and predicted phases of these elements, in the same method. Most of those were relaxed by a learned potential and then loosely by DFT, which in a few left the potential's cell as it was.", "The states at the Fermi level are averaged over about 0.1 eV.", "A label such as La1 counts that element's sites, in the structure's order.", "The formation energy is relative to double hcp La, fcc Al and diamond Si.", "r²SCAN can give a metal moments that are too large, or that the real one lacks, and can choose the wrong order."], "values": {"formation_energy_eV_per_atom": -0.667, "energy_above_hull_meV_per_atom": 0, "cohesive_energy_eV_per_atom": 4.7, "band_gap_eV": 0.0, "states_at_fermi_level_per_eV_per_atom": 0.44, "unenhanced_sommerfeld_coefficient_mJ_per_K2_per_mol_of_atoms": 1.05, "density_g_per_cm3": 4.99, "volume_Å3_per_atom": 27.7, "magnetic_order": "antiferromagnetic", "kind_of_order_is_decided_in_this_method": true, "net_moment_μB_per_formula_unit": 0.0, "dimensions_of_bonding": 3, "is_polar": true, "nearest_neighbours_Å": {"Al–Si": 2.57, "La–Si": 3.22, "La–Al": 3.24}, "neighbours": {"La1": "4 Si at 3.22 Å, 3 Al (2 at 3.31 and 1 at 3.43 Å) and 6 La (2 at 3.94 and 4 at 3.96 Å)", "La2": "4 Al at 3.24 Å, 3 Si at 3.36 Å and 6 La (2 at 3.94 and 4 at 3.96 Å)", "Al": "2 Si at 2.57 Å (108° apart) and 7 La (4 at 3.24, 2 at 3.31 and 1 at 3.43 Å)", "Si": "2 Al at 2.57 Å (108° apart) and 7 La (4 at 3.22 and 3 at 3.36 Å)"}, "lowest_mixture_of_other_formulas": [{"formula": "La4Si3", "space_group": "I-43d", "share_of_atoms": 0.35, "formation_energy_eV_per_atom": -0.762, "structure_is_by_analogy": true}, {"formula": "La3Al2Si2", "space_group": "Immm", "share_of_atoms": 0.35, "formation_energy_eV_per_atom": -0.718, "structure_is_by_analogy": true}, {"formula": "LaAl", "space_group": "Cmcm", "share_of_atoms": 0.3, "formation_energy_eV_per_atom": -0.466, "structure_is_from": "the Materials Project"}], "energy_above_that_mixture_meV_per_atom": -9}, "structure": {"cell": {"a": 4.161, "b": 4.576, "c": 11.637}, "sites": [["La", "2a", 0, 0, 0], ["La", "2b", 0.5, 0, 0.2871], ["Al", "2a", 0, 0, 0.7055], ["Si", "2b", 0.5, 0, 0.5758]], "relaxed_in": "r²SCAN", "before_relaxation": {"source": "a calculated one from the Alexandria database", "space_group": "Amm2", "cell": {"a": 4.128, "b": 4.565, "c": 11.595}, "sites": [["La", "2a", 0, 0, 0], ["La", "2b", 0.5, 0, 0.2864], ["Al", "2a", 0, 0, 0.7058], ["Si", "2b", 0.5, 0, 0.5735]]}}, "notes_on_the_results": {"notes": ["Another structure of this formula, one built by analogy with a form of Er₂AlSi, in space group Pmc2_1, lies 7 meV per atom above the crystal.", "The relaxed crystal is itself among the listed phases, one built by analogy with a form of Pr₂AlSi."]}, "run_times": {"relaxation_and_ground_state": ["The learned potential PET-MAD, first guess at the structure, which DFT may not use (4 atoms): 12 s on 4 vCPUs (Intel Xeon).", "r²SCAN single point, 12 runs: from 8 s (4 atoms, 270 k-points, light settings) to 35 s (8 atoms, 144 k-points, spin-polarised, light settings) on 4 vCPUs (AMD EPYC), summing to 4.3 min.", "r²SCAN single point, 4 runs (spin-polarised): from 16 s (8 atoms, 144 k-points, light settings) to 44 s (8 atoms, 880 k-points) on 16 vCPUs (AMD EPYC), summing to 2.2 min.", "r²SCAN relaxation, 4 runs (spin-polarised): from 11 s (4 atoms, 320 k-points, 5 steps) to 26 s (8 atoms, 168 k-points, 5 steps) on 16 vCPUs (AMD EPYC), summing to 76 s.", "r²SCAN single point with band energies (8 atoms, 880 k-points, bands at 306 k-points, spin-polarised): 95 s on 16 vCPUs (AMD EPYC).", "Together these used 98 vCPU-minutes."]}}